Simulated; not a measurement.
{"formula": "Ba2Pd6GeSb", "space_group": "C2/m", "property": "Bader charges", "method": {"name": "r²SCAN, with Bader's analysis of the density", "program": "our DFT code", "known_error": "In our tests on over 100 crystals, our DFT code's and VASP's mean charges of an element differed by 0.01 e in the median, and by about 0.3 e at most, in perchlorates, where our DFT code's match a calculation with all the electrons."}, "notes": ["Sites are numbered by element in the order of the structure's list, and are given only where an element's atoms differ by 0.05 e or more.", "A Bader charge is not an oxidation state: in a salt it's usually smaller, and in an alloy it also counts how the atoms share the space.", "Our own script averages the atoms' charges, and gives any maximum of the density on a bond between two like atoms of a non-metal or metalloid to those atoms.", "Electrons between the atoms, as in an electride, count as an atom's unless the density has a maximum there.", "The values leave out spin–orbit coupling."], "structure": {"cell": {"a": 12.301, "b": 5.793, "c": 8.359, "beta": 129.49}, "sites": [["Ba", "4i", 0.2534, 0, 0.7076], ["Pd", "4i", 0.2458, 0, 0.1239], ["Pd", "8j", 0.0315, 0.2438, 0.7888], ["Ge", "2a", 0, 0, 0], ["Sb", "2d", 0, 0.5, 0.5]], "relaxed_in": "r²SCAN", "starting_structure": "a calculated one from the Alexandria database"}, "values": {"mean_charges_e": {"Ba": 1.35, "Pd": -0.48, "Ge": 0.2, "Sb": -0.04}, "charges_of_unlike_sites_e": {"Pd1": -0.42, "Pd2": -0.51}, "mean_basin_volumes_Å3": {"Ba": 26.9, "Pd": 22.2, "Ge": 17.3, "Sb": 25.8}}, "ground_state": {"method": "r²SCAN", "program": "our DFT code", "energy_above_hull_meV_per_atom": 33, "magnetic_order": "none"}, "run_times": {"this_property": ["Our DFT code, r²SCAN single point with Bader charges (10 atoms, 384 k-points): 17 s on 16 vCPUs (AMD EPYC)."]}}